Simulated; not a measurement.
{"defect": "a dangling bond on N, backed by three Ga", "passivant": "H", "place": "0.9 Å into the GaN from interface 2, GaN(1-100) under SiO₂", "stack": "SiO₂ on GaN(1-100)", "series": ["H on the dangling bonds in a stack of SiO₂ on GaN(1-100)"], "model": "The clean cell has 269 atoms and is 12.7 × 10.4 Å in the plane. It repeats 13 Å of GaN and 12 Å of amorphous SiO₂, with no vacuum. In the plane the GaN has r²SCAN's lattice constant (a = 3.184 Å). The film is one small, fully bonded network of about 2.2 g/cm³, which stands in for the glass. Each face has seven Ga–O and seven N–Si bonds to the film. The cell is one of 48 networks that were annealed by switching bonds under a model of springs, with four H atoms on chosen sorts of site. The learned potential PET-MAD relaxed the lowest, and r²SCAN chose among eight for a low energy, a clean gap, a small field in the channel and a usual density. The cell was aged until 47 anneals and pushes with PET-MAD proposed nothing that r²SCAN put 0.01 eV lower. r²SCAN then relaxed its atoms and its period. A real interface has many local structures, and this is only one.", "method": "Plane-wave PAW DFT in our DFT code, with waves that fade out about a cutoff of 510 eV and end at 561, the one k-point (¼, ¼, ¼) and 0.01 eV of Gaussian smearing. The meta-GGA r²SCAN and the screened hybrid HSE06 each relaxed all the atoms, at a fixed lattice. The learned potential PET-MAD, which knows no charge, relaxed 11 starts of the bare defect and 13 with the passivant, and proposed their forms. Rough neutral single points, and then the relaxed states' orbitals, suggested which charges could be stable with the Fermi level between about -1.3 and 4.8 eV on HSE06's scale below. No charge past ±4 was tried, nor past ±2 in a cell that differs from the clean one only by an O atom or an added H. r²SCAN relaxed the likeliest forms, and any that were built by rule, with the charge +2, +1, 0 or −1 when bare and 0 with the passivant. In each charge that the passivated one held, it also relaxed any new form among the lowest two that another learned potential found from those forms and 32 or more distortions. HSE06 relaxed the lowest of them, and further starts. Each charge's lowest state was then solved again with a free spin and a search for lower electronic states. A charge counts only if it stays at the defect, and its periodic images are removed by this study's own solution of Komsa and Pasquarello's model for layered dielectrics. The single points are only of the charges that HSE06 holds. So small a cell can't show a shallow level. A layer's band edges are calculated apart, in the same functional on a k-mesh, and lined up by the potential at its inner atoms. They are the bulk material's, and lack a thin layer's confinement, though a monolayer's are those of the lone sheet. A crystal's have r²SCAN's shift from spin–orbit coupling, which nothing else has, and a glass's lie in the tails of its bands. No energy has vibrations or temperature.", "known_errors": "Against 10 measured activation energies of H₂'s reaction with dangling bonds and of the H's loss, with zero-point terms, HSE06 was 0.35 eV off on average (16% of their size). That missed our marks, but beat predicting no change between like cases. The others' mean misses were: HISS 0.36 eV (17%), r²SCAN 0.39 eV (18%). At the Si and Ge of a channel, its barriers counted from H₂ in the gas were on average 0.33 eV too low (21%), and its energies to free an H atom 0.48 eV too high (18%). Some of the measured barriers count from H₂ dissolved in the oxide, which could move that first error by 0.1 eV (6%) either way. Those are all in Si, SiGe, SiC or SiO₂, and no other material's, passivant's or step's energy was checked. r²SCAN's anharmonic X–H stretches were on average 2.6% from 12 measured ones, some of them on free surfaces. That failed our check, as it did no better between like cases than predicting no change. Against 10 measured levels of dangling bonds at Si and SiC under SiO₂, HSE06 was 0.58 eV off on average (28% of the gap). That failed our check, as it did no better between like cases than predicting no change. On Si its +1/0 levels were on average 0.31 eV too low (28%), and its 0/−1 levels 0.13 eV too high (12%). On SiC those of a C adatom over a second-layer C, which may not be the measured centre, were 2.01 eV too high (62%). On the hollow site, which was tried afterwards, its +1/0 level was 0.43 eV too low (13%), and its 0/−1 level 0.92 eV too high (28%). Against 46 measured levels of main-group defects in bulk crystals, placed in the middle of such stacks' channels, HSE06 gave a value for 43, and was 0.13 eV off on average (7% of the gap). That missed our marks, but beat predicting no change between like cases. Against 24 measured levels of transition metals placed likewise, HSE06 was 0.18 eV off on average (13% of the gap). That passed our check. Against 9 measured levels in insulators, which are less surely assigned, HSE06 gave a value for 7, and was 0.54 eV off on average (8% of the insulator's calculated gap), mostly too low. That missed our marks, but beat predicting no change between like cases. Against 36 measured valence offsets at insulators, HSE06 was 0.73 eV off on average (36% of their size), mostly too low. That missed our marks, but beat predicting no change between like cases. HSE06's isotropic hyperfine couplings were a median of 22% from 9 measured ones. That missed our marks, but beat predicting no change between like cases. A 4×4 k-mesh moved r²SCAN's formation energies of seven defects by up to 0.03 eV (about 1%) in a stack on Si that is 12 Å wide, and a Si vacancy's by 0.18 eV (about 5%) in one of 11 Å. The search for forms had one round unless the method says two, and it can miss a lower one, above all in a glass. After one round, a harder search put some charge over 0.1 eV lower in r²SCAN in 18 of 70 random defects, by 0.55 eV on average (19% of those formation energies) and up to 1.3. After two, a third round did so in 8 of 50 others, by 0.47 eV on average (23% of those formation energies) and up to 1.0. A state with fewer than two unpaired electrons had our DFT code's light search for lower electronic states, and its standard one lowered none of 180 such states. In 139 defects, VASP's r²SCAN levels on the same structures differed by 0.02 eV on average (0.8% of the first layer's HSE06 gap). In 73 cases drawn at random, a wider search from another seed found a passivated form over 0.1 eV lower in r²SCAN for 21, by up to 3.44 eV (74% of its binding energy). In 69 cases, VASP's r²SCAN binding energy on the same structures differed by 0.03 eV on average (0.5%).", "notes": ["The passivated site is the clean stack's own, which was built round this H.", "In each charge the search preferred forms in which the passivant stays as a cap on that atom. One with other bonds can be lower.", "The lone interstitial: In HSE06's charge +1 it brings the new bonds N87–H270 and Ga99–H270. In HSE06's charge −1 it brings the new bonds Ga85–H270, Ga86–H270 and Ga117–H270.", "With the passivant: No other charge was run, as no form had an orbital at the defect that could take one in that range. This cell can't show a shallow level."], "conventions": "Edges, levels and orbitals count from each functional's own valence edge of GaN, where that layer comes nearest to the bare defect, though a lone interstitial inside that layer counts from the edge at its own place. A built-in field makes that edge vary with depth, which moves any energy that changes the charge. A binding energy is what it takes to remove the passivant, and a reaction energy is negative where passivation gives energy off. An energy at an edge or at mid-gap has the Fermi level there in GaN, and each defect in its lowest held charge. Atoms keep their numbers in the clean stack, added ones follow those, and z runs across the layers. Each near atom is at its periodic image nearest the defect, so a bond may cross the cell's edge. An IAO charge is an atom's charge in our DFT code's intrinsic atomic orbitals.", "band_edges_eV": {"HSE06": {"GaN": {"valence": 0.0, "conduction": 3.21}, "amorphous SiO₂": {"valence": -1.27, "conduction": 6.2}}, "HISS": {"GaN": {"valence": 0.0, "conduction": 4.06}, "amorphous SiO₂": {"valence": -1.5, "conduction": 7.05}}, "TASK": {"GaN": {"valence": 0.0, "conduction": 3.11}, "amorphous SiO₂": {"valence": -1.08, "conduction": 7.42}}, "r²SCAN": {"GaN": {"valence": 0.0, "conduction": 2.36}, "amorphous SiO₂": {"valence": -0.99, "conduction": 5.38}}, "G₀W₀ from HSE06, in the bulk crystal, on HSE06's scale, with no like correction to the defect's levels": {"known_error": "G₀W₀'s edges aren't shown to be better than the hybrids'. It has no vertex terms or vibrations, its gap of Si is 1.41 eV, or 26% over the 1.12 measured at room temperature, and a start from r²SCAN made seven crystals' gaps 6 to 15% narrower.", "GaN": {"valence": -0.8, "conduction": 3.11}}}, "binding_energy_eV": {"against a free H atom": {"with both in charge 0": {"HSE06": 5.0, "HISS": 4.99, "r²SCAN": 4.94}, "at the valence edge": {"HSE06": 5.0, "HISS": 4.99, "r²SCAN": 4.94}, "at mid-gap": {"HSE06": 4.86, "HISS": 4.93, "r²SCAN": 4.69}, "at the conduction edge": {"HSE06": 3.25, "HISS": 2.9, "r²SCAN": 3.51}}, "against interstitial H, as found at one place 5.7 Å into the GaN": {"at the valence edge, where HSE06 gives that the charge +1": {"HSE06": 2.09, "r²SCAN": 2.53}, "at mid-gap, where HSE06 gives that the charge +1": {"HSE06": 3.55, "r²SCAN": 3.46}, "at the conduction edge, where HSE06 gives that the charge −1": {"HSE06": 2.67, "r²SCAN": 3.08}}}, "reaction_energy_at_mid-gap_eV": {"exchanging atoms with H₂ molecules": {"HSE06": -2.59, "HISS": -2.67, "r²SCAN": -2.36}}, "effect on the gap of GaN": {"bare, it has a deep level in the gap; with the passivant, it is neutral across the gap": ["HSE06", "HISS", "r²SCAN"]}, "lowest_held_charges_as_the_Fermi_level_rises_through_that_gap": {"bare": {"HSE06": ["0", "−1"], "HISS": ["0", "−1"], "TASK": ["0", "−1"], "r²SCAN": ["0", "−1"]}, "passivated": {"HSE06": ["0"], "HISS": ["0"], "r²SCAN": ["0"]}}, "charge_transition_levels_eV": {"bare": {"0/−1": {"HSE06": 1.46, "HISS": 1.96, "TASK": 0.9, "r²SCAN": 0.93}}, "passivated": "No deep level was found."}, "agreement_of_the_functionals": {"spread_of_the_binding_energy_at_mid-gap": "0.24 eV, or 5% of HSE06's binding energy", "all_give_the_reaction_with_the_elements_one_sign": true, "all_give_one_effect_on_the_gap": true}, "bare_at_mid-gap_in_HSE06": [{"charge": "−1", "net_spin_moment_mu_B": 0, "atoms": [{"atom": "N2", "bonds_angstrom": {"Ga19": 1.846, "Ga25": 1.853, "Ga1": 1.854}, "bond_angles_degrees": [112.4, 113.1, 113.4], "iao_charge": -0.92, "iao_charge_in_the_clean_stack": -0.84}], "largest_move_of_a_host_atom_angstrom": {"within 5 Å": 0.08, "beyond": 0.06}, "localised_orbitals": [{"eV": 1.05, "spin": "both", "filling": 1.0, "share_on_the_near_atoms": 0.93, "largest_shares": {"N2": 0.66}}], "included_correction_for_periodic_images_eV": 0.13}], "passivated_in_HSE06": [{"charge": "0", "net_spin_moment_mu_B": 0, "atoms": [{"atom": "N2", "bonds_angstrom": {"H164": 1.022, "Ga19": 1.952, "Ga1": 1.952, "Ga25": 1.965}, "bond_angles_degrees": [107.3, 107.4, 109.6, 110.3, 110.7, 111.4], "iao_charge": -0.84, "iao_charge_in_the_clean_stack": -0.84}, {"atom": "H164", "bonds_angstrom": {"N2": 1.022}, "iao_charge": 0.33, "iao_charge_in_the_clean_stack": 0.33}], "distances_across_the_defect_angstrom": {"N2–H164": 1.02}, "largest_move_of_a_host_atom_angstrom": {"within 5 Å": 0.0, "beyond": 0.0}, "included_correction_for_periodic_images_eV": 0.0, "near_atoms_angstrom": {"N2": [-0.02, -0.17, 0.48], "H164": [0.02, 0.17, -0.48], "Ga19": [-1.66, 0.51, 1.28], "Ga25": [1.56, 0.57, 1.4], "Ga1": [-0.01, -2.12, 0.5], "O257": [-0.11, 2.62, -1.32], "Ga3": [-0.02, 3.13, 0.41], "O223": [0.12, -2.97, -1.1], "N7": [3.16, -0.08, 0.44], "N20": [-1.6, 2.46, 1.4], "N14": [-3.25, -0.21, 0.23], "N27": [1.51, 2.51, 1.48], "N23": [1.57, -2.68, 1.49], "N18": [-1.63, -2.73, 1.38], "N35": [-1.64, -0.13, 3.16], "N36": [1.56, -0.1, 3.24], "Si190": [3.37, 0.8, -1.11], "O269": [2.82, -0.03, -2.37], "O220": [2.81, 2.27, -0.95]}}], "hydrogen's_vibrations_in_r²SCAN": {"charge": "0", "stretches_with_only_that_bond's_atoms_moving_per_cm": [{"bond": "N2–H164", "length_angstrom": 1.024, "with_H": {"harmonic": 3395, "anharmonic_fundamental": 3247}, "with_D": {"harmonic": 2481, "anharmonic_fundamental": 2401}}], "harmonic_modes_of_its_H_with_all_other_atoms_held_per_cm": [930, 978, 3287], "their_zero_point_energy_eV": {"H": 0.322, "D": 0.228}}, "run_times": ["r²SCAN relaxation in our DFT code, 34 runs (268 to 270 atoms): 61 to 1,030 s each on 16 vCPUs (AMD EPYC, Intel Xeon).", "search of the defect's forms with the learned potential PET-MAD, 4 runs (268 to 270 atoms): 111 to 523 s each on 16 vCPUs (AMD EPYC, Intel Xeon).", "r²SCAN single point with a search for lower states in our DFT code, 8 runs (268 to 270 atoms): 144 to 1,297 s each on 16 vCPUs (AMD EPYC, Intel Xeon).", "r²SCAN rough single points on the proposed forms in our DFT code, 8 runs (268 to 270 atoms): 83 to 188 s each on 16 vCPUs (AMD EPYC, Intel Xeon, Intel Xeon 6975P-C).", "HSE06 relaxation in our DFT code, 4 runs (268 to 269 atoms): 317 to 1,206 s each on 16 vCPUs (AMD EPYC, Intel Xeon).", "HSE06 single point with a search for lower states in our DFT code, 2 runs (269 to 270 atoms): 43 to 64 s each on one H200.", "HSE06 relaxation in our DFT code (268 atoms): 429 s on 32 vCPUs (AMD EPYC).", "HSE06 single point with a search for lower states in our DFT code, 4 runs (268 to 269 atoms): 679 to 1,675 s each on 32 vCPUs (AMD EPYC, Intel Xeon).", "HISS single point with a search for lower states in our DFT code, 3 runs (268 to 269 atoms): 56 to 66 s each on one H200.", "TASK single point with a search for lower states in our DFT code, 3 runs (268 to 269 atoms): 142 to 496 s each on 16 vCPUs (AMD EPYC, Intel Xeon).", "relaxations with a learned potential, and not DFT, 7 runs (269 to 270 atoms): 6 to 18 s each on one shared H100.", "HISS single point with a search for lower states in our DFT code (269 atoms): 881 s on 32 vCPUs (AMD EPYC).", "r²SCAN displacements of hydrogen in our DFT code (269 atoms): 669 s on 16 vCPUs (AMD EPYC).", "HSE06 relaxation in our DFT code, 3 runs (270 atoms): 16 to 20 s each on one H100.", "HSE06 relaxation in our DFT code (270 atoms): 28 s on one H200.", "HSE06 single point with a search for lower states in our DFT code, 2 runs (270 atoms): 47 s each on one H100."]}